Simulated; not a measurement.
{"formula": "Th2OsSi3", "space_group": "Fmmm", "property": "Bader charges", "method": {"name": "r²SCAN, with Bader's analysis of the density", "program": "our DFT code", "known_error": "In our tests on over 100 crystals, our DFT code's and VASP's mean charges of an element differed by 0.01 e in the median, and by about 0.3 e at most, in perchlorates, where our DFT code's match a calculation with all the electrons."}, "notes": ["Sites are numbered by element in the order of the structure's list, and are given only where an element's atoms differ by 0.05 e or more.", "A Bader charge is not an oxidation state: in a salt it's usually smaller, and in an alloy it also counts how the atoms share the space.", "Our own script averages the atoms' charges, and gives any maximum of the density on a bond between two like atoms of a non-metal or metalloid to those atoms.", "Electrons between the atoms, as in an electride, count as an atom's unless the density has a maximum there.", "The values leave out spin–orbit coupling."], "structure": {"cell": {"a": 8.289, "b": 8.445, "c": 14.217}, "sites": [["Th", "8f", 0.25, 0.25, 0.25], ["Th", "8h", 0, 0.2426, 0], ["Os", "8i", 0, 0, 0.1654], ["Si", "8i", 0, 0, 0.3323], ["Si", "16n", 0.2468, 0, 0.4161]], "relaxed_in": "r²SCAN", "starting_structure": "a calculated one from the Open Quantum Materials Database"}, "values": {"mean_charges_e": {"Th": 1.77, "Os": -1.79, "Si": -0.58}, "charges_of_unlike_sites_e": {"Th1": 1.82, "Th2": 1.72, "Si1": -0.47, "Si2": -0.64}, "mean_basin_volumes_Å3": {"Th": 22.1, "Os": 24.9, "Si": 18.5}}, "ground_state": {"method": "r²SCAN", "program": "our DFT code", "energy_above_hull_meV_per_atom": 0, "magnetic_order": "none"}, "run_times": {"this_property": ["Our DFT code, r²SCAN single point with Bader charges (12 atoms, 360 k-points): 7 s on 16 vCPUs (AMD EPYC)."]}}